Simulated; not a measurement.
{"formula": "TaNb2Mn", "space_group": "I4/mmm", "property": "magnetic ground state among collinear orders", "method": {"name": "r²SCAN", "program": "dft", "known_error": "On metals of V to Ni other than oxides and halides in our tests, it told rightly whether a magnet has a net moment or is an antiferromagnet in 82 of 96, made strong magnets' net moments 14% too large on average, and gave moments to 13 of 22 that have no magnetic order. Its competing phases and elements may have used any of our builds. Put on one zero, their energies agreed within 0.13 meV per atom in nine of ten, but about one magnetic run in fifty ended in another state."}, "notes": ["The values leave out spin–orbit coupling."], "values": {"magnetic_order": "none", "kind_of_order_is_decided_in_this_method": true, "net_moment_μB_per_formula_unit": 0.0}, "structure": {"cell": {"a": 4.451, "c": 13.022}, "sites": [["Ta", "4e", 0, 0, 0.1354], ["Nb", "4c", 0, 0.5, 0], ["Nb", "4e", 0, 0, 0.3659], ["Mn", "4d", 0, 0.5, 0.25]], "relaxed_in": "r²SCAN", "starting_structure": "a calculated one from the Alexandria database"}, "ground_state": {"method": "r²SCAN", "program": "dft", "energy_above_hull_meV_per_atom": 103}, "notes_on_the_results": {"notes": ["This is the lowest state found from 13 collinear starts. With the two compared states relaxed and with the full k-points, this state lies 78 meV per Mn below parallel spins. Of the final runs with clear moments, the lowest is antiferromagnetic, with moments of up to 2.7 μB, and lies 39 meV per Mn above the ground state."]}}